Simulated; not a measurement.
{"formula": "AgAuTe4", "space_group": "P2/c", "property": "relaxed structure and ground state", "method": {"name": "PBE0", "program": "dft", "in_general": "The crystal is relaxed with density functional theory in a plane-wave PAW code, using PBE0, a hybrid functional with a quarter of exact exchange, with spin. DFT starts from a learned potential's guess (PET-MAD or PET-OMat) where that lies near the starting structure, and from the starting structure too where the guess goes far. A few collinear magnetic orders are tried wherever a moment survives, and the relaxation keeps the starting symmetry unless such an order lowers it. All this is at 0 K, for perfectly ordered crystals, without zero-point energy, spin–orbit coupling, a Hubbard U or long-range dispersion forces. Here r²SCAN relaxes each crystal first and searches its magnetic orders. PBE0 then relaxes it again on a coarser k-mesh, and its energy is corrected to the usual mesh by the change that r²SCAN shows between the two. In HSE06, where we tested it, that leaves an error of about 2 meV per atom in an insulator, and up to 20 in a metal. Where both functionals give a crystal no moments and a gap of over 0.15 eV, and r²SCAN shows that the coarser mesh displaces its structure, that is corrected in the same way.", "caveats": ["Spin–orbit coupling, which is left out, may narrow this gap. In our tests on 257 tellurides, pooled over methods from PBE and r²SCAN to hybrids and G₀W₀, it took 0.2 eV off the gap in the median, and up to 0.6."]}, "caution": "Some of these results are doubtful; see the notes after them.", "values": {"volume_Å3_per_atom": 29.66, "density_g_per_cm3": 7.61, "formation_energy_eV_per_atom": -0.111, "band_gap_eV": 0.74, "least_direct_gap_eV": 1.49, "magnetic_order": "none"}, "structure": {"cell": {"a": 9.025, "b": 4.677, "c": 10.14, "beta": 123.73}, "sites": [["Ag", "2e", 0, 0.0463, 0.25], ["Au", "2b", 0.5, 0.5, 0], ["Te", "4g", 0.21, 0.4623, 0.2057], ["Te", "4g", 0.3058, 0.1194, 0.0419]], "relaxed_in": "PBE0", "starting_structure": "a measured one from the Crystallography Open Database", "before_relaxation": {"space_group": "P2/c", "cell": {"a": 8.864, "b": 4.478, "c": 10.178, "beta": 124.44}, "sites": [["Ag", "2e", 0, 0.0182, 0.25], ["Au", "2b", 0.5, 0.5, 0], ["Te", "4g", 0.2014, 0.4722, 0.2011], ["Te", "4g", 0.3089, 0.0955, 0.0455]]}}, "measured": ["Measured at an unlisted temperature: a = 8.864 Å, b = 4.478 Å, c = 10.178 Å and β = 124.44° (TMPM. Tschermaks Mineralogische und Petrographische Mitteilungen 33, 203, 1984; COD 1509207). The relaxed volume is 6.8% larger. In the measured cell, the relaxed fractional coordinates put every atom within 0.13 Å of its measured place."], "notes_on_the_results": {"notes": ["Relaxed AgAuTe₄: space group P2/c, 12 atoms in the primitive cell, 29.66 Å³ per atom, 7.61 g/cm³", "Neighbours: Ag has 6 Te (2 at 2.81, 2 at 2.92 and 2 at 3.49 Å) [AgTe₆ octahedron, uneven bonds, angles 69 to 111°]. Au has 6 Te (2 at 2.67, 2 at 2.69 and 2 at 3.53 Å) [AuTe₄ square, angles 84 to 96°; 2 more Te at 4.16 Å]. Te1 has 1 Au at 2.67 Å, 1 Te at 2.77 Å and 2 Ag at 2.92 and 3.49 Å. Te2 has 2 Au at 2.69 and 3.53 Å, 1 Te at 2.77 Å and 1 Ag at 2.81 Å.", "Formation energy: −0.111 eV per atom, from fcc Ag (space group Fm-3m), fcc Au (space group Fm-3m) and trigonal Te (space group P3_121).", "Magnetism: no moments. No lower state with moments came from a search in r²SCAN, or from a start with high spins in PBE0.", "r²SCAN had relaxed the crystal to 29.46 Å³ per atom.", "Band gap (PBE0): 0.74 eV, indirect, from a point near k = (0.06, 0.5, 0.38) to the zone-boundary point k = (0, 0.5, 0). The least direct gap is 1.49 eV, at a point near k = (0.06, 0.48, 0.33). Spin–orbit coupling, which is left out, may narrow this gap. In our tests on 257 tellurides, pooled over methods from PBE and r²SCAN to hybrids and G₀W₀, it took 0.2 eV off the gap in the median, and up to 0.6. Here k is in the reciprocal axes of the conventional cell. On this structure r²SCAN has no gap. PBE0 is meant for wide gaps. In our tests, those that it put under 5 eV were 0.5 eV too wide on average, though ZnO's and AgCl's were a little too narrow."], "on_the_method": {"caveats": ["Here k is in the reciprocal axes of the conventional cell. On this structure r²SCAN has no gap. PBE0 is meant for wide gaps. In our tests, those that it put under 5 eV were 0.5 eV too wide on average, though ZnO's and AgCl's were a little too narrow."]}}, "run_times": {"this_calculation": ["r²SCAN single point, 4 runs (12 atoms): from 9 s (48 k-points) to 17 s (128 k-points) on 4 vCPUs (AMD EPYC), summing to 52 s.", "r²SCAN single point, 4 runs (12 atoms): from 18 s (270 k-points) to 29 s (100 k-points, spin-polarised, light settings) on 16 vCPUs, summing to 94 s.", "r²SCAN relaxation (12 atoms, 112 k-points, 8 steps): 15 s on 16 vCPUs (AMD EPYC).", "PBE0 single point, 3 runs (12 atoms, 48 k-points): from 25 s to 2.4 min (spin-polarised) on 16 vCPUs, summing to 3.7 min.", "PBE0 single point, 3 runs (12 atoms, 48 k-points): from 2.1 min to 8.5 min (spin-polarised) on 16 vCPUs, summing to 17 min.", "PBEsol+U single point (12 atoms, 12 k-points, spin-polarised): 6 s on 4 vCPUs (AMD EPYC).", "PBE0 relaxation (12 atoms, 48 k-points, 5 steps): 2.3 min on 16 vCPUs (AMD EPYC).", "r²SCAN single point with band energies (12 atoms, 72 k-points, bands at 138 k-points): 12 s on 16 vCPUs (AMD EPYC).", "r²SCAN single point with band energies (12 atoms, 72 k-points, bands at 24 k-points): 16 s on 4 vCPUs (AMD EPYC).", "PBE0 single point with band energies (12 atoms, 48 k-points, bands at 7 k-points): 56 s on 16 vCPUs (AMD EPYC).", "Together these used 7.0 vCPU-hours."]}}